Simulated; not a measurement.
{"material": "amorphous Sr₀.₇Ge₀.₃O₁.₃ on Si", "family": "amorphous insulators on silicon, germanium and other cubic channels", "design": {"channel": "Si", "host": "Sr", "guest": "Ge", "share": 0.3, "nitrogen": 0}, "what": "one cell of amorphous Sr₀.₇Ge₀.₃O₁.₃", "formula": "Sr32Ge14O60", "method": "Quenched from the melt with the learned potential PET-MAD, which also gave the vibrations, and relaxed with its cell in r²SCAN (our DFT code). The gap with vibrations is from one snapshot, so its difference from the gap at rest is noisy. A gap is at Γ. It passes over one filled level for every 20 anions, and up to as many empty ones that are spread over fewer than ten atoms. Our DFT code is version 0.2.0, and VASP is version 6.6.1, in our patched build r10. PET-MAD gives forces in two ways, as the gradient of its energy and by a quicker direct prediction, which needn't agree with it. This cell was quenched with the gradient, and the glasses in the method's own check against measurements with the direct forces. The optical permittivity is from r²SCAN in VASP.", "check_against_measurements": {"summary": "This method failed its check, against internal photoemission from one group on 12 channels and photoemission from seven groups on silicon. Between channels, a change in the insulator's conduction edge over the channel's valence edge was 0.68 eV off (root mean square), where 0.5 was allowed and predicting no change gives 0.70. A change of insulator was 0.69 eV off for electrons, against 0.64, and 0.87 for holes, against 0.92. Without silica, both were about twice as far off as predicting no change. Against internal photoemission, the conduction edges of insulators other than silica lay 0.5 eV too low on silicon, on average, and 0.5 eV too high on germanium. Barriers for holes were 0.7 eV too high on average, and Al₂O₃'s and HfO₂'s on silicon 0.9 to 2.3 eV too high. Nine of the alloy channels weren't compared, SiGe among them. The channel's gap, which the barrier for electrons subtracts, is unchecked, as are the density, the permittivity and the bonds.", "properties": {}}, "caveats": ["By our own rule, a cell is partly crystallised if its cations' strongest Bragg peak is over half a perfect crystal's. Glassy ones have 0.15 to 0.4 of it, and some lie between.", "The hybrid's gaps of these glasses can miss those of real films by about 2 eV either way. Silica's is 9.9 eV against a measured 8.9 (Afanas'ev and Stesmans, 2000)."], "quench_ps": 13.8, "partly_crystallised": false, "density_g_cm3": 4.116, "optical_permittivity_zz": 2.872, "gap_ev": {"r2scan": 3.076, "hse06": 4.065, "dielectric_dependent_pbe0": 5.674, "dielectric_dependent_pbe0_with_vibrations": 5.491}, "cations": {"Ge": {"anions_around": 4.0, "median_bond_angstrom": 1.76}, "Sr": {"anions_around": 5.625, "median_bond_angstrom": 2.54}}, "largest_force_left_ev_angstrom": 0.044, "structure_from_learned_potential": {"lattice_angstrom": [[12.459, 0.0, 0.0], [0.0, 12.459, 0.0], [0.0, 0.0, 12.459]], "sites_fractional": [["O", 0.7672, 0.6079, 0.6909], ["Sr", 0.0678, 0.0168, 0.3553], ["Sr", 0.3699, 0.8767, 0.7368], ["O", 0.9093, 0.5072, 0.0584], ["Ge", 0.5262, 0.8337, 0.4228], ["Ge", 0.3087, 0.5335, 0.3918], ["Ge", 0.1267, 0.0563, 0.605], ["Sr", 0.8819, 0.1897, 0.8149], ["Sr", 0.453, 0.3395, 0.4683], ["Sr", 0.5133, 0.5847, 0.2462], ["O", 0.2902, 0.3972, 0.3781], ["O", 0.5759, 0.7596, 0.7433], ["O", 0.119, 0.4073, 0.0357], ["Sr", 0.1368, 0.7622, 0.5896], ["O", 0.3207, 0.5952, 0.268], ["O", 0.2928, 0.711, 0.6792], ["O", 0.1488, 0.1552, 0.5087], ["Sr", 0.4518, 0.2834, 0.1907], ["O", 0.1664, 0.133, 0.2184], ["O", 0.2954, 0.9396, 0.9182], ["O", 0.0225, 0.0927, 0.6969], ["O", 0.4857, 0.8439, 0.0213], ["O", 0.789, 0.8278, 0.7272], ["Sr", 0.3656, 0.1205, 0.9561], ["Sr", 0.9147, 0.9238, 0.6178], ["O", 0.8898, 0.1009, 0.3153], ["O", 0.2716, 0.4145, 0.8525], ["O", 0.0547, 0.8344, 0.7473], ["O", 0.4372, 0.8431, 0.5335], ["O", 0.3883, 0.0882, 0.1462], ["O", 0.0658, 0.8369, 0.2761], ["O", 0.4918, 0.0466, 0.6732], ["Sr", 0.7185, 0.4179, 0.0739], ["Sr", 0.3726, 0.0457, 0.4976], ["Sr", 0.8061, 0.6549, 0.4886], ["Sr", 0.9407, 0.4648, 0.7086], ["O", 0.242, 0.0273, 0.681], ["O", 0.9089, 0.6611, 0.292], ["O", 0.7983, 0.236, 0.1367], ["Sr", 0.751, 0.9694, 0.3652], ["O", 0.1986, 0.5993, 0.4614], ["Sr", 0.4723, 0.3949, 0.9121], ["Sr", 0.9727, 0.4893, 0.2486], ["O", 0.5589, 0.5219, 0.0632], ["O", 0.1843, 0.2134, 0.9156], ["O", 0.9821, 0.2936, 0.2387], ["O", 0.8392, 0.8584, 0.214], ["Sr", 0.4609, 0.6465, 0.6226], ["Ge", 0.7099, 0.7165, 0.7656], ["O", 0.593, 0.2558, 0.0523], ["Sr", 0.0443, 0.2002, 0.0684], ["Sr", 0.5099, 0.9404, 0.1873], ["Ge", 0.0002, 0.4561, 0.9644], ["O", 0.7607, 0.4927, 0.2501], ["O", 0.7704, 0.0316, 0.5538], ["Sr", 0.2699, 0.7799, 0.2952], ["Sr", 0.1476, 0.2804, 0.3661], ["O", 0.706, 0.4685, 0.4807], ["Ge", 0.7019, 0.4159, 0.3516], ["O", 0.7769, 0.2907, 0.3597], ["O", 0.3376, 0.7163, 0.9148], ["Sr", 0.5316, 0.6631, 0.9262], ["Sr", 0.1159, 0.9885, 0.8416], ["O", 0.8957, 0.8389, 0.4344], ["O", 0.4779, 0.7742, 0.304], ["O", 0.9525, 0.3392, 0.9051], ["Sr", 0.2209, 0.2787, 0.7058], ["Ge", 0.0934, 0.5152, 0.5197], ["O", 0.9413, 0.789, 0.0121], ["O", 0.3704, 0.2242, 0.6002], ["Ge", 0.4798, 0.1869, 0.6838], ["O", 0.5708, 0.3847, 0.3096], ["O", 0.8214, 0.32, 0.6925], ["Sr", 0.8329, 0.9534, 0.0345], ["Ge", 0.2263, 0.3414, 0.9622], ["Sr", 0.0881, 0.8766, 0.0859], ["Ge", 0.8631, 0.2262, 0.2644], ["Ge", 0.9318, 0.7978, 0.3041], ["Ge", 0.2977, 0.0923, 0.2544], ["O", 0.5521, 0.9695, 0.3871], ["O", 0.2725, 0.8258, 0.1141], ["O", 0.0327, 0.5506, 0.8656], ["Sr", 0.6612, 0.4371, 0.6777], ["Ge", 0.3476, 0.8299, 0.9963], ["O", 0.0414, 0.4362, 0.419], ["O", 0.359, 0.1864, 0.3421], ["Sr", 0.9369, 0.7247, 0.8392], ["O", 0.2804, 0.9743, 0.3295], ["O", 0.7582, 0.1216, 0.9481], ["O", 0.9987, 0.6081, 0.5704], ["O", 0.0043, 0.0312, 0.9989], ["Ge", 0.6933, 0.1578, 0.0659], ["Sr", 0.2257, 0.5993, 0.814], ["O", 0.6478, 0.7785, 0.4708], ["O", 0.6713, 0.0445, 0.1447], ["O", 0.3363, 0.3153, 0.0438], ["Sr", 0.8206, 0.6821, 0.0992], ["O", 0.1325, 0.4404, 0.633], ["O", 0.5193, 0.5211, 0.7769], ["Sr", 0.762, 0.2164, 0.5457], ["Sr", 0.6335, 0.9229, 0.6283], ["O", 0.4483, 0.2262, 0.8146], ["O", 0.7322, 0.691, 0.9045], ["O", 0.0924, 0.9428, 0.529], ["O", 0.4316, 0.5419, 0.461], ["O", 0.5831, 0.2604, 0.6175]]}, "structure_after_r2scan": {"lattice_angstrom": [[12.319, 0.589, 0.231], [0.589, 12.637, -0.244], [0.231, -0.244, 12.428]], "sites_fractional": [["O", 0.7409, 0.5888, 0.665], ["Sr", 0.0814, 0.012, 0.3363], ["Sr", 0.3902, 0.8802, 0.746], ["O", 0.9005, 0.5255, 0.0643], ["Ge", 0.5345, 0.8177, 0.4057], ["Ge", 0.3108, 0.5225, 0.4149], ["Ge", 0.1228, 0.055, 0.6015], ["Sr", 0.8729, 0.203, 0.8209], ["Sr", 0.4494, 0.3165, 0.4788], ["Sr", 0.5402, 0.5759, 0.2363], ["O", 0.2855, 0.3963, 0.3653], ["O", 0.5752, 0.7667, 0.7322], ["O", 0.1028, 0.3998, 0.0317], ["Sr", 0.1602, 0.7759, 0.5996], ["O", 0.3561, 0.6004, 0.3141], ["O", 0.3177, 0.7247, 0.6845], ["O", 0.1512, 0.1576, 0.5177], ["Sr", 0.428, 0.2905, 0.2029], ["O", 0.1799, 0.1618, 0.2487], ["O", 0.3024, 0.943, 0.9218], ["O", 0.0202, 0.1045, 0.7], ["O", 0.4998, 0.8531, 0.0109], ["O", 0.7959, 0.799, 0.6787], ["Sr", 0.3757, 0.1153, 0.9606], ["Sr", 0.9159, 0.9274, 0.6098], ["O", 0.9071, 0.0859, 0.2665], ["O", 0.2636, 0.4041, 0.8461], ["O", 0.051, 0.8589, 0.7456], ["O", 0.4115, 0.8234, 0.4855], ["O", 0.3943, 0.0914, 0.1509], ["O", 0.0419, 0.84, 0.2543], ["O", 0.4945, 0.0358, 0.6742], ["Sr", 0.7402, 0.4159, 0.0579], ["Sr", 0.3707, 0.0392, 0.5059], ["Sr", 0.8248, 0.6655, 0.4909], ["Sr", 0.9148, 0.4695, 0.7173], ["O", 0.2401, 0.0079, 0.6692], ["O", 0.8898, 0.6709, 0.2794], ["O", 0.8127, 0.234, 0.1194], ["Sr", 0.7485, 0.0082, 0.3551], ["O", 0.1885, 0.5963, 0.4763], ["Sr", 0.4757, 0.3865, 0.927], ["Sr", 0.9454, 0.4909, 0.2502], ["O", 0.5789, 0.5291, 0.0509], ["O", 0.186, 0.209, 0.9137], ["O", 0.9705, 0.2951, 0.2603], ["O", 0.8067, 0.8663, 0.2137], ["Sr", 0.4807, 0.6572, 0.5921], ["Ge", 0.7115, 0.7107, 0.74], ["O", 0.5943, 0.2745, 0.0558], ["Sr", 0.0724, 0.1937, 0.0916], ["Sr", 0.5335, 0.9425, 0.1795], ["Ge", 0.9899, 0.466, 0.962], ["O", 0.7445, 0.4646, 0.2592], ["O", 0.77, 0.0425, 0.5484], ["Sr", 0.3033, 0.7873, 0.3067], ["Sr", 0.1267, 0.303, 0.3998], ["O", 0.6796, 0.4133, 0.4869], ["Ge", 0.6808, 0.386, 0.3503], ["O", 0.7508, 0.2501, 0.345], ["O", 0.3421, 0.7192, 0.9351], ["Sr", 0.5438, 0.6625, 0.92], ["Sr", 0.1214, 0.9996, 0.845], ["O", 0.8766, 0.8467, 0.4284], ["O", 0.5119, 0.7727, 0.2734], ["O", 0.9198, 0.3653, 0.9035], ["Sr", 0.1984, 0.2752, 0.7033], ["Ge", 0.0763, 0.5323, 0.5329], ["O", 0.9355, 0.8035, 0.9999], ["O", 0.3658, 0.2151, 0.619], ["Ge", 0.4822, 0.1765, 0.6936], ["O", 0.5474, 0.3833, 0.3095], ["O", 0.8019, 0.3283, 0.7048], ["Sr", 0.8645, 0.9803, 0.0689], ["Ge", 0.2211, 0.3373, 0.9557], ["Sr", 0.1058, 0.839, 0.0671], ["Ge", 0.8623, 0.218, 0.251], ["Ge", 0.9107, 0.8049, 0.2935], ["Ge", 0.3105, 0.0989, 0.2692], ["O", 0.5687, 0.9503, 0.4021], ["O", 0.2912, 0.8441, 0.129], ["O", 0.0262, 0.5502, 0.8633], ["Sr", 0.6311, 0.433, 0.677], ["Ge", 0.3597, 0.8398, 0.004], ["O", 0.9964, 0.4866, 0.4315], ["O", 0.3836, 0.1749, 0.3587], ["Sr", 0.9478, 0.7331, 0.8195], ["O", 0.2894, 0.981, 0.3323], ["O", 0.7601, 0.1143, 0.9476], ["O", 0.002, 0.6337, 0.6125], ["O", 0.0451, 0.0226, 0.0282], ["Ge", 0.693, 0.1682, 0.0651], ["Sr", 0.2942, 0.5887, 0.8034], ["O", 0.631, 0.739, 0.4752], ["O", 0.6709, 0.0702, 0.1558], ["O", 0.3288, 0.3146, 0.0416], ["Sr", 0.8101, 0.7064, 0.0772], ["O", 0.1089, 0.4181, 0.6059], ["O", 0.4894, 0.5234, 0.7956], ["Sr", 0.7631, 0.2267, 0.551], ["Sr", 0.645, 0.9205, 0.6007], ["O", 0.4673, 0.2145, 0.8295], ["O", 0.7458, 0.6883, 0.8744], ["O", 0.0883, 0.9495, 0.5167], ["O", 0.4022, 0.504, 0.5184], ["O", 0.5785, 0.2468, 0.6245]]}, "run_times": ["r²SCAN and HSE06 on the channel's crystal in our DFT code (8 atoms): 26 s on 16 vCPUs (Intel Xeon).", "melt and quench of the insulator on the channel with PET-MAD, 10 runs (219 atoms): 464 to 1,565 s each on 16 vCPUs (AMD EPYC, Intel Xeon).", "r²SCAN relaxation of the stack in our DFT code, 10 runs (219 atoms): 166 to 361 s each on 16 vCPUs (AMD EPYC, Intel Xeon).", "melt, quench and vibrations of the glass with PET-MAD, on its energy's gradient, 6 runs (106 atoms): 3,938 to 4,047 s each on 4 vCPUs (AMD EPYC).", "r²SCAN relaxation of the glass in our DFT code, 6 runs (106 atoms): 134 to 615 s each on 16 vCPUs (AMD EPYC, Intel Xeon).", "levels of the glass in our DFT code, once with HSE06 and twice with dielectric-dependent PBE0, 6 runs (106 atoms): 355 to 1,009 s each on 16 vCPUs (AMD EPYC, Intel Xeon)."]}